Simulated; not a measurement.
{"formula": "CdTe", "space_group": "F-43m", "property": "a dopant's or impurity's charge states, levels and formation energy", "of": {"defect": "Gd on Cd's site"}, "series": ["Guests on Cd's site in CdTe (F-43m)", "Gd on Cd's site in different crystals"], "results": {"r²SCAN+rVV10": {"method": {"name": "r²SCAN+rVV10 supercell at one k-point, searched from several starting structures in PBEsol, corrected for its size, and set against HSE06's band edges, with the energies of the states that are stable or nearly so from a larger supercell of 128 atoms at four k-points, with the 4f electrons of Gd held in the core, as many as Gd³⁺ has", "program": "VASP 6.6.1 for the supercells and the alignment of the band edges, and our DFT code for the host's permittivities, gap in HSE06 and competing phases, with our own scripts for the search, the relaxations and the size correction", "known_error": "As it's run here, 16 levels of single donors were 0.12 eV from measured ones on average, or 39% of their mean depth. It gave no value for 4 more, which may be the harder ones. The tests of the method as it's run here weren't blind: the calculation, and our rules for which values count, were refined after results on those cases had been seen, though nothing was fitted to them. With earlier builds and no larger supercell, a blind test missed our pass mark on 20 donors, whose depths were 0.15 eV from measured ones on average (75% of the mean depth). Any level at which the 4f shell of Gd gains or loses an electron is missing, and so is any charge that needs one. Formation energies were checked only for 8 interstitial 3d metals in Si, and were 0.43 eV (16%) from measured ones on average, and mostly too low.", "formation_energies": "They are VASP's, all raised by 0.01 eV, which is our DFT code's difference from it on single points at a charge of +1, each with its own elements. That is because VASP's PAW files here are lighter."}, "values": {"host_band_gap_in_HSE06_eV": 1.57, "stable_charges": [1, 0], "transition_levels": [{"charges": "+1/0", "rests_on": "a hydrogen-like model with r²SCAN's band mass", "above_valence_band_eV": 1.56, "below_conduction_band_eV": 0.01, "kind": "shallow donor"}], "formation_energy_with_fermi_level_at_valence_band_top_eV": {"+1": 0.02, "0": 1.58}, "formation_energy_with_fermi_level_in_mid_gap_eV": 0.81, "growth_for_these_energies": {"favours_the_defect": "most", "chemical_potentials_from_elements_at_0_K_eV": {"Gd": -2.64, "Cd": 0.0}, "in_equilibrium_with": ["elemental Cd", "solid Gd₂Te₃ from the Materials Project"]}}, "bader_charges": {"method": "Bader's partition of r²SCAN+rVV10's density in our DFT code, on VASP's structures and spins, in units of e. They are usually much smaller than formal charges.", "by_the_cell's_charge": {"+1": {"guest": 1.74, "atom_that_it_replaces": 0.61, "nearest_neighbours": [{"element": "Te", "count": 4, "mean_charge": -0.81, "in_the_perfect_crystal": -0.61}]}}}, "second_code": {"method": "Our DFT code repeated the stable states in r²SCAN+rVV10 as single points on VASP's structures and spins, with its own PAW files and its own energies of the elements. It then searched each for a lower electronic state, with the spin free and the atoms held. The structures, the band edges, any change in a larger supercell and any hydrogen-like estimate are taken from the first calculation, so those aren't checked.", "formation_energy_from_the_elements_in_mid_gap": {"VASP_eV": -1.84, "dft_eV": -1.83, "difference_as_percent": 0.4}, "search_by_charge": {"+1": "It found no state more than 0.05 eV lower."}}}, "HSE06": {"method": {"name": "HSE06 supercell at one k-point, with the atoms relaxed from where r²SCAN+rVV10 left them after a search in PBEsol, and corrected for its size, with r²SCAN+rVV10's changes of energy in a larger supercell of 128 atoms at four k-points, with the 4f electrons of Gd held in the core, as many as Gd³⁺ has", "program": "Our DFT code, after the semilocal runs in VASP 6.6.1, with our own scripts for the search, the relaxations and the size correction", "known_error": "As it's run here, 19 levels of single donors were 0.10 eV from measured ones on average, or 32% of their mean depth. It gave no value for 1 more, which may be the harder ones. The tests of the method as it's run here weren't blind: the calculation, and our rules for which values count, were refined after results on those cases had been seen, though nothing was fitted to them. With an earlier build of VASP, no larger supercell and the atoms held, a blind test missed our pass mark on 20 donors, whose depths were 0.13 eV from measured ones on average (59% of the mean depth). Any level at which the 4f shell of Gd gains or loses an electron is missing, and so is any charge that needs one."}, "values": {"host_band_gap_eV": 1.57, "stable_charges": [1, 0], "transition_levels": [{"charges": "+1/0", "rests_on": "a hydrogen-like model with r²SCAN's band mass", "above_valence_band_eV": 1.56, "below_conduction_band_eV": 0.01, "kind": "shallow donor"}]}}, "DD-RSH-CAM": {"method": {"name": "DD-RSH-CAM supercell at one k-point, with the atoms relaxed from where r²SCAN+rVV10 left them after a search in PBEsol, and corrected for its size, with r²SCAN+rVV10's changes of energy in a larger supercell of 128 atoms at four k-points, with the 4f electrons of Gd held in the core, as many as Gd³⁺ has", "program": "Our DFT code, after the semilocal runs in VASP 6.6.1, with our own scripts for the search, the relaxations and the size correction", "known_error": "As it's run here, 20 levels of single donors were 0.15 eV from measured ones on average, or 50% of their mean depth, and mostly too deep. The tests of the method as it's run here weren't blind: the calculation, and our rules for which values count, were refined after results on those cases had been seen, though nothing was fitted to them. With an earlier build of VASP, no larger supercell and the atoms held, a blind test missed our pass mark on 17 donors, whose depths were 0.19 eV from measured ones on average (79% of the mean depth). Any level at which the 4f shell of Gd gains or loses an electron is missing, and so is any charge that needs one."}, "values": {"host_band_gap_eV": 1.96, "stable_charges": [1, 0], "transition_levels": [{"charges": "+1/0", "rests_on": "a hydrogen-like model with r²SCAN's band mass", "above_valence_band_eV": 1.95, "below_conduction_band_eV": 0.01, "kind": "shallow donor"}]}}}, "agreement": "The functionals r²SCAN+rVV10, HSE06 and DD-RSH-CAM agree that this defect can turn positive (a donor level), and that it is stable at a charge of +1 and 0. A level counts here however deep it is, and needn't dope the crystal. The one level that can be compared is (+1/0): r²SCAN+rVV10, HSE06 and DD-RSH-CAM make it shallow by the same hydrogen-like model, and differ by under 1% of the gap. These results aren't independent: the hybrids start from r²SCAN+rVV10's structures and spins, or from each other's, and try no other charge, and r²SCAN+rVV10 takes HSE06's band edges.", "formation_energy_from_the_elements_in_mid_gap": {"about": "The guest comes from its element at 0 K, and any atom that it replaces returns to its own, so no compound limits their chemical potentials. The Fermi level is in the middle of HSE06's gap, and each method has its own lowest charge there. The elements have r²SCAN's structures and magnetic orders in each method, but for weak moments and moves worth under 0.05 eV, and any change that r²SCAN found in a larger supercell is added in each. Unless it's noted otherwise, the r²SCAN and rev-vdW-DF2 values are VASP's, shifted by our DFT code's difference from it on single points in r²SCAN. The HSE06 value comes from the same code and supercells as its levels, with no dispersion forces. The rev-vdW-DF2 value comes from single points in VASP on r²SCAN's structures and spins, at each charge within 0.5 eV of the lowest in r²SCAN. HSE06's and rev-vdW-DF2's formation energies haven't been checked against measurements. The 4f electrons of Gd are held in the core, in the metal too, which may move all these values alike by some tenths of an eV.", "r²SCAN+rVV10": {"program": "VASP, shifted towards our DFT code", "charge": 1, "energy_eV": -1.83}, "HSE06": {"program": "our DFT code", "charge": 1, "energy_eV": -1.75, "by_charge_with_fermi_level_at_valence_band_top_eV": {"+1": -2.54}}, "rev-vdW-DF2": {"program": "VASP, shifted towards our DFT code", "charge": 1, "energy_eV": -1.48}, "agreement": {"on_the_sign": "they agree", "spread_eV": 0.35, "spread_as_percent_of_the_mean_size": 21}}, "explaining_quantities": {"about": "These are for the first supercell, and the charges that came out stable, except those whose energy is only an estimate. Each functional relaxes from the last one's structure, and stops once it's predicted to gain under 8 meV more (16 in r²SCAN, after its first step), so distances may be a few hundredths of an Å off its own minimum, or still the last one's. One k-point can split bonds that should be equal, by as much as 6% for a soft centre in a narrow gap, and so a splitting of that size doesn't show a real distortion. A guest's move off its site may be false too. Orbitals are Kohn–Sham ones at the supercell's one k-point, which misses the band edges, and count from that functional's own valence-band top with no correction for the cell's charge, so they aren't transition levels. The nearest atoms needn't all be bonded.", "host_band_edges_on_r²SCAN+rVV10's_structure_with_the_mean_potentials_aligned": {"r²SCAN+rVV10": {"valence_band_top_eV": 0.0, "conduction_band_bottom_eV": 1.17}, "HSE06": {"valence_band_top_eV": -0.25, "conduction_band_bottom_eV": 1.32}}, "host_static_permittivity_in_r²SCAN_principal_values": [10.4, 10.4, 10.4], "r²SCAN+rVV10": {"moments_and_shares": "within VASP's atomic spheres", "nearest_atoms_of_the_replaced_atom_Å": {"Te": [2.81, 2.82, 2.83, 2.83]}, "by_charge": {"+1": {"no_atom_moved_in_this_functional": true, "nearest_atoms_Å": {"Te": [2.95, 2.95, 2.95, 2.95]}, "guest_off_its_site_Å": 0.1, "largest_move_of_a_host_atom_Å": 0.18, "the_cell's_moment_μB": 0, "highest_filled_orbital": {"eV": -0.15, "percent_on_the_guest": 1}, "lowest_empty_orbital": {"eV": 2.08, "percent_on_the_guest": 7}}}}, "HSE06": {"moments_and_shares": "Hirshfeld's and Voronoi's, in our DFT code", "nearest_atoms_of_the_replaced_atom_Å": {"Te": [2.81, 2.82, 2.83, 2.83]}, "by_charge": {"+1": {"no_atom_moved_in_this_functional": true, "nearest_atoms_Å": {"Te": [2.95, 2.95, 2.95, 2.95]}, "guest_off_its_site_Å": 0.1, "largest_move_of_a_host_atom_Å": 0.18, "the_cell's_moment_μB": 0, "highest_filled_orbital": {"eV": -0.18, "percent_on_the_guest": 1}, "lowest_empty_orbital": {"eV": 2.53, "percent_on_the_guest": 4}}}}, "DD-RSH-CAM": {"moments_and_shares": "Hirshfeld's and Voronoi's, in our DFT code", "nearest_atoms_of_the_replaced_atom_Å": {"Te": [2.81, 2.82, 2.83, 2.83]}, "by_charge": {"+1": {"no_atom_moved_in_this_functional": true, "nearest_atoms_Å": {"Te": [2.95, 2.95, 2.95, 2.95]}, "guest_off_its_site_Å": 0.1, "largest_move_of_a_host_atom_Å": 0.18, "the_cell's_moment_μB": 0, "highest_filled_orbital": {"eV": -0.19, "percent_on_the_guest": 1}, "lowest_empty_orbital": {"eV": 2.91, "percent_on_the_guest": 6}}}}}, "structure": {"host": {"relaxed_in": "r²SCAN+rVV10", "relaxed_by": "our DFT code", "cell": {"a": 6.517}, "sites": [["Cd", "4a", 0, 0, 0], ["Te", "4c", 0.25, 0.25, 0.25]], "starting_structure": "a measured one from the Crystallography Open Database"}, "defect_in_r²SCAN+rVV10": {"supercell_vectors_Å": [[9.775, 0.0, -9.775], [0.0, 9.775, -9.775], [9.775, 9.775, 0.0]], "the_16_nearest_atoms_from_the_guest_by_charge_Å": {"+1": [["Te", -1.72, -1.63, 1.75], ["Te", 1.76, -1.63, -1.72], ["Te", 1.67, 1.77, 1.67], ["Te", -1.66, 1.79, -1.66], ["Cd", -3.3, -3.21, -0.02], ["Cd", -0.01, -3.21, -3.3], ["Cd", 3.33, -3.2, 0.06], ["Cd", 0.05, -3.2, 3.34], ["Cd", -3.28, 0.07, -3.28], ["Cd", 3.31, 0.08, 3.31], ["Cd", -3.3, 0.15, 3.33], ["Cd", 3.33, 0.16, -3.3], ["Cd", 0.06, 3.4, -3.28], ["Cd", -3.29, 3.4, 0.05], ["Cd", -0.03, 3.4, 3.3], ["Cd", 3.3, 3.4, -0.02]]}}}, "notes": {"on all the methods": ["Charges from +1 to −1 were calculated, in a supercell of 54 atoms whose images lie 13.8 Å apart. There, at one mean-value k-point, away from Γ, VASP relaxed 21 defect structures with PBEsol, and then, with r²SCAN+rVV10, the best at each charge that the defect held. A relaxation stops, often at its first step in the second functional, once it is predicted to gain under 4 meV more in the first or 8 meV in the second (16 after its first step), and that gain is counted. One that runs out of steps may have up to 50 meV left. The size correction (after Kumagai and Oba) uses a static permittivity of 10.4. Of the structures in PBEsol, 4 began from random distortions, at a charge of +1. Where PBEsol left other forms near the best there, the lowest few were relaxed in r²SCAN+rVV10 too. Last, four in PBEsol began from the best structure of a nearby charge. That stage found no clearly lower state that is counted.", "At a charge of +1, it has 4 Te at 2.95 Å, where Cd had 4 Te at 2.82 Å.", "The 4f electrons of Gd are held in the core, so any band edge, level or trapping that they would bring is left out.", "Only the nearest neighbours are listed, so longer bonds may be left out.", "Every value leaves out spin–orbit coupling, which in r²SCAN+rVV10 narrows the host's gap by 0.26 eV (22%).", "The host was relaxed with its symmetry kept. On a coarser k-mesh that both codes took, VASP's gap with the supercell's PAW files differs from our DFT code's in HSE06 by −0.092 eV (−5.8%), and in DD-RSH-CAM by −0.060 eV (−3.1%). The conduction-band bottom is set by our DFT code's gap, so depths below it from VASP's cells would change by as much against VASP's own.", "DD-RSH-CAM's share of exact exchange comes from the electronic permittivity in r²SCAN, and wasn't made self-consistent. Fitted to the screening in the random-phase approximation on r²SCAN's bands, its inverse range is 1.14 Å⁻¹.", "The search can still miss a lower structure. In 91 settled defects of a random sample, twelve further random starting structures at each charge that they held lowered the least energy at some Fermi level by over 0.1 eV in 11, in r²SCAN's first supercell. The median of those falls was 0.4 eV (17% of the gap), and the largest 1.9 eV. Counting unstable charges too, 27 of 424 states fell by over 0.1 eV. This record's values include no such further random structures.", "To scale any error here, 0.1 eV is 6.3% of this crystal's gap in HSE06. The tests and other runs of ours that the methods' notes cite mostly used earlier builds of the programs."], "on r²SCAN+rVV10": ["Aligned by the mean electrostatic potential, HSE06's valence-band top lies 0.25 eV below r²SCAN+rVV10's, and its conduction-band bottom 0.15 eV above r²SCAN+rVV10's, whose gap is 1.17 eV with the supercell's settings. Unless it is said below, a deep level stays put while those edges move, so its depth changes by that edge's shift.", "With r²SCAN+rVV10, VASP also relaxed the states that are stable or nearly so in a larger supercell, of 128 atoms whose images lie 18.4 Å apart, and corrected them likewise. That changed their energies by +0.01 eV at +1. In that cell they and the perfect crystal were last relaxed with four k-points in place of one, which by itself changed their energies by up to 0.01 eV. The results include those changes, while the structures are the first cell's. Any other charge takes the change of the nearest one that was repeated. Counting from the valence-band top, the first cell alone gave (+1/0) shallow, about 0.013 eV from the conduction-band bottom by a hydrogen-like model.", "The level (+1/0) is shallow: no deeper state of its electron was found by a search that began in PBEsol, and a hydrogen-like model with a calculated band mass of 0.11 free-electron masses binds it by roughly 0.013 eV.", "With the Fermi level at the valence-band top, the formation energy is 4.08 eV at a charge of −1. By these runs that charge is never stable, and in a larger cell the defect may not keep it.", "The chemical potentials rest on energies at 0 K in r²SCAN+rVV10, by our DFT code, of the elements, the host and any competing phases, each relaxed within its symmetry and searched for lower magnetic states in small cells. Those phases were picked from lists of known and predicted crystals by earlier calculations and learned potentials' estimates, so one may have been missed. Unmeasured cells that seem to be only the host with a little of the guest weren't counted.", "In our DFT code's runs too the 4f electrons of Gd were held in the core, which can put a potential that is counted from the metal some tenths of an eV off."], "on HSE06": ["Our DFT code then relaxed the perfect cell and four of the defect's structures in HSE06, on the same lattice but without dispersion forces. The perfect cell's atoms hardly moved. The valence-band top is the perfect cell's highest level, moved by HSE06's step from its k-point to the true top, and the gap of 1.6 eV is HSE06's by our DFT code.", "At each structure's end our DFT code searched for a lower electronic state, with the net spin free. The atoms were held in that search, so it can miss a state that is lower only once they have moved. For the states that count it found none more than 0.03 eV lower.", "With r²SCAN+rVV10, VASP also relaxed the states that are stable or nearly so in a larger supercell, of 128 atoms whose images lie 18.4 Å apart, and corrected them likewise. That changed their energies by +0.01 eV at +1. In that cell they and the perfect crystal were last relaxed with four k-points in place of one, which by itself changed their energies by up to 0.01 eV. HSE06 wasn't run in that cell, and its energies at those charges are given the same changes. Any other charge takes the change of the nearest one that was repeated.", "As the Fermi level rises through the gap, the defect's charge goes from +1 to 0. (+1/0) is shallow: no deeper state of its electron was found, and a hydrogen-like model with a calculated band mass of 0.11 free-electron masses binds it by roughly 0.013 eV. No negative state was found to be stable in the gap.", "Counting from the valence-band top, the study from r²SCAN+rVV10's energies, in the same gap, has (+1/0) shallow, about 0.013 eV from the conduction-band bottom by a hydrogen-like model.", "In HSE06 some of the charge is in a band at a charge of 0, so that state is left out.", "The defect's own relaxation in HSE06 gained 0.00 eV at +1 and 0.01 eV at −1.", "These further numbers aren't settled. A state at a charge of 0 isn't counted, since some of the charge is in a band. If it is counted, then by HSE06's own states, at +1, 0 and −1, (+1/0) lies 0.76 eV inside the conduction band. The energy of so spread an electron depends on the cell. At its one k-point, the perfect crystal's lowest empty level lies 0.98 eV above the conduction-band bottom, and the electron gains up to 0.07 eV by exchange with itself.", "A shallow level's depth isn't the hybrid's own, since the model takes the mass and permittivity that the study in r²SCAN used."], "on DD-RSH-CAM": ["Our DFT code then relaxed the perfect cell and four of the defect's structures in DD-RSH-CAM, on the same lattice but without dispersion forces. The perfect cell's atoms hardly moved. The valence-band top is the perfect cell's highest level, moved by DD-RSH-CAM's step from its k-point to the true top, and the gap of 2.0 eV is DD-RSH-CAM's by our DFT code. DD-RSH-CAM's share of exact exchange falls from 100% at short range to 13% at long range, which is the inverse of the crystal's electronic permittivity, and is half way between at 0.4 Å.", "At each structure's end our DFT code searched for a lower electronic state, with the net spin free. The atoms were held in that search, so it can miss a state that is lower only once they have moved. For the states that count it found none more than 0.03 eV lower.", "With r²SCAN+rVV10, VASP also relaxed the states that are stable or nearly so in a larger supercell, of 128 atoms whose images lie 18.4 Å apart, and corrected them likewise. That changed their energies by +0.01 eV at +1. In that cell they and the perfect crystal were last relaxed with four k-points in place of one, which by itself changed their energies by up to 0.01 eV. DD-RSH-CAM wasn't run in that cell, and its energies at those charges are given the same changes. Any other charge takes the change of the nearest one that was repeated.", "As the Fermi level rises through the gap, the defect's charge goes from +1 to 0. (+1/0) is shallow: no deeper state of its electron was found, and a hydrogen-like model with a calculated band mass of 0.11 free-electron masses binds it by roughly 0.013 eV. No negative state was found to be stable in the gap (though the crossing (+1/−1) lies only 0.41 eV inside the conduction band).", "Counting from the valence-band top, the study from r²SCAN+rVV10's energies, in HSE06's gap of 1.6 eV, has (+1/0) shallow, about 0.013 eV from the conduction-band bottom by a hydrogen-like model.", "In DD-RSH-CAM some of the charge is in a band at a charge of 0, so that state is left out.", "The defect's own relaxation in DD-RSH-CAM gained 0.00 eV at +1 and 0.01 eV at −1.", "These further numbers aren't settled. A state at a charge of 0 isn't counted, since some of the charge is in a band. If it is counted, then by DD-RSH-CAM's own states, at +1, 0 and −1, (+1/0) lies 0.63 eV inside the conduction band. The energy of so spread an electron depends on the cell. At its one k-point, the perfect crystal's lowest empty level lies 0.98 eV above the conduction-band bottom, and the electron gains up to 0.20 eV by exchange with itself.", "A shallow level's depth isn't the hybrid's own, since the model takes the mass and permittivity that the study in r²SCAN used."]}, "run_times": ["HSE06 single point, with a search for lower states, in our DFT code (54 atoms): 2,124 s on 8 vCPUs (Intel Xeon).", "HSE06 relaxation, with a search for lower states, in our DFT code, 5 runs (54 atoms): 328 to 1,932 s each on 8 vCPUs (AMD EPYC, Intel Xeon).", "HSE06 band edges of the host in our DFT code (2 atoms): 10 s on 16 vCPUs (Intel Xeon).", "DD-RSH-CAM single point, with a search for lower states, in our DFT code (54 atoms): 2,608 s on 8 vCPUs (Intel Xeon).", "DD-RSH-CAM relaxation, with a search for lower states, in our DFT code, 5 runs (54 atoms): 435 to 3,382 s each on 8 vCPUs (AMD EPYC, Intel Xeon).", "DD-RSH-CAM band edges of the host in our DFT code (2 atoms): 12 s on 16 vCPUs (Intel Xeon).", "HSE06 single point of a reference in our DFT code, 2 runs (2 atoms): 19 to 38 s each on 8 vCPUs (AMD EPYC).", "r²SCAN+rVV10 single point, with a search for lower states, in our DFT code, 2 runs (54 atoms): 122 to 133 s each on 8 vCPUs (Intel Xeon).", "r²SCAN+rVV10 single point of a reference in our DFT code, 2 runs (2 atoms): 4 to 6 s each on 8 vCPUs (AMD EPYC)."]}